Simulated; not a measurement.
{"formula": "RbLiMoO4", "space_group": "Cc", "property": "point defect", "of": {"defect": "Mg on Li's site"}, "method": {"name": "HSE06 supercell at one k-point, with the atoms held where r²SCAN left them after a search in PBEsol, and corrected for its size", "program": "VASP 6.6.1, with our DFT code for the band gap and the permittivities, and pydefect 0.10.1 for the correction"}, "notes": ["Charges from +1 to −3 were calculated, in a supercell of 56 atoms whose images lie 11.2 Å apart. There, at one mean-value k-point, away from Γ, VASP relaxed 19 defect structures with PBEsol, and then, with r²SCAN, the best at each charge that the defect held. A relaxation stops, often at its first step in the second functional, once it is predicted to gain under 4 meV more in the first or 8 meV in the second, and that gain is counted. One that runs out of steps may have up to 50 meV left. The size correction (after Kumagai and Oba) uses a static permittivity of 4.9 to 5.7 by axis.", "The remaining notes are on the crystal's structure and ground state.", "In a wide-gap oxide of Ti, V, Nb, Ta, Mo or W, the gap in r²SCAN is typically 0 to 15% below the measured edge of absorption, by our tests."], "caution": "Some of these results are doubtful; see the notes after them.", "structure": {"cell": {"a": 9.717, "b": 5.668, "c": 10.034, "beta": 111.07}, "sites": [["Rb", "4a", 0, 0.2187, 0], ["Li", "4a", 0.1194, 0.2407, 0.3708], ["Mo", "4a", 0.2444, 0.2499, 0.7468], ["O", "4a", 0.1152, 0.0594, 0.7783], ["O", "4a", 0.2022, 0.4546, 0.2739], ["O", "4a", 0.236, 0.2118, 0.5693], ["O", "4a", 0.4243, 0.1851, 0.8661]], "relaxed_in": "r²SCAN", "starting_structure": "a calculated one from the Materials Project"}, "values": {"stable_charges": null, "transition_levels": null}, "ground_state": {"method": "r²SCAN", "program": "our DFT code", "energy_above_hull_meV_per_atom": 0, "magnetic_order": "none"}, "notes_on_the_results": {"notes": ["VASP then ran HSE06 on four of the defect's structures and on the perfect cell, with the atoms held. Those are the states that were stable in r²SCAN or might become so, and the hybrid hasn't tested any other charge. The valence-band top is the perfect cell's highest level, moved by r²SCAN's step from its k-point to the true top, and the gap of 6.1 eV is HSE06's by our DFT code.", "Its levels in HSE06 aren't settled, since not every run finished soundly.", "Counting from the valence-band top, the study from r²SCAN's energies, in the same gap, has (+1/0) at 5.22 eV; (0/−1) at 5.85 eV. Not all of that study's levels are settled.", "These further numbers aren't settled. HSE06 has only a state at a charge of +1, and so no level."], "on_the_method": {"known_error": "Twenty donors' levels were 0.13 eV from measured ones on average, but the eight deeper than 0.1 eV were 0.3 off and the worst 1.2."}}, "run_times": {"this_property": ["Our DFT code, r²SCAN single point (14 atoms, 32 k-points): 12 s on 4 vCPUs (Intel Xeon).", "Our DFT code, HSE06 single point with band energies (14 atoms, 24 k-points, bands at 2 k-points): 59 s on 16 vCPUs (Intel Xeon).", "Our DFT code, r²SCAN single point with band energies (14 atoms, 75 k-points, bands at 4 k-points): 20 s on 4 vCPUs (Intel Xeon).", "Our DFT code, r²SCAN DFPT Γ-point phonons, permittivity and Born charges with their ground state (14 atoms, 32 k-points, further k-points of its own for the field's response): 32 s on 16 vCPUs (AMD EPYC).", "pydefect, finite-size charge corrections, 22 runs: 1 to 3 s each on 4 vCPUs (AMD EPYC), summing to 46 s.", "Its runs, timed or not, include those on the perfect crystal, and the semilocal search for the defect's structures."]}}